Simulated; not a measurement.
{"formula": "Ba2Nb5O9", "space_group": "P4/mmm", "property": "Raman spectrum", "method": {"name": "harmonic modes at Γ, from force constants by perturbation theory in r²SCAN", "program": "The DFT code, with our own scripts for the modes and their symmetries", "known_error": "In our tests on 8 metals, half of 23 measured Raman lines were met within 2.1%, but three were 13 to 15% off."}, "notes": ["The lines' areas aren't calculated.", "The k-points can move a metal's low modes far: in our tests a denser mesh raised one by half in one metal, and made a large imaginary one real in another."], "caution": "Some of these results are doubtful; see the notes after them.", "values": {"lines_allowed_by_symmetry": 10, "strongest_line_cm-1": null, "strongest_line_percent_of_area": null, "strongest_line_efficiency_1e-9_per_cm_per_sr": null, "total_efficiency_1e-9_per_cm_per_sr": null, "lines": [{"frequency_cm-1": 84, "symmetry": "Eg", "kinetic_energy_and_motion": "Ba 95%"}, {"frequency_cm-1": 119, "symmetry": "A1g", "kinetic_energy_and_motion": "Ba 99%"}, {"frequency_cm-1": 160, "symmetry": "Eg", "kinetic_energy_and_motion": "Nb 75%, O 20%"}, {"frequency_cm-1": 232, "symmetry": "A1g", "kinetic_energy_and_motion": "Nb 95%"}, {"frequency_cm-1": 297, "symmetry": "Eg", "kinetic_energy_and_motion": "O 97%"}, {"frequency_cm-1": 328, "symmetry": "Eg", "kinetic_energy_and_motion": "O 87%"}, {"frequency_cm-1": 501, "symmetry": "B1g", "kinetic_energy_and_motion": "O 100%; stretches Nb–O"}, {"frequency_cm-1": 505, "symmetry": "Eg", "kinetic_energy_and_motion": "O 94%; stretches Nb–O"}, {"frequency_cm-1": 525, "symmetry": "A1g", "kinetic_energy_and_motion": "O 96%; stretches Nb–O"}, {"frequency_cm-1": 627, "symmetry": "A1g", "kinetic_energy_and_motion": "O 100%; stretches Nb–O"}], "optical_modes_by_where_symmetry_allows_them": {"Raman": "4A1g + B1g + 5Eg", "infrared": "7A2u + 10Eu", "neither Raman nor infrared": "3B2u"}}, "structure": {"cell": {"a": 4.179, "c": 12.246}, "sites": [["Ba", "2g", 0, 0, 0.1681], ["Nb", "1c", 0.5, 0.5, 0], ["Nb", "2e", 0, 0.5, 0.5], ["Nb", "2h", 0.5, 0.5, 0.337], ["O", "1b", 0, 0, 0.5], ["O", "2f", 0, 0.5, 0], ["O", "2h", 0.5, 0.5, 0.1606], ["O", "4i", 0, 0.5, 0.3273]], "relaxed_in": "r²SCAN", "starting_structure": "a measured one from the Crystallography Open Database"}, "ground_state": {"method": "r²SCAN", "program": "dft", "energy_above_hull_meV_per_atom": 0, "magnetic_order": "none"}, "notes_on_the_results": {"notes": ["In r²SCAN the crystal has no gap, so any laser would be in resonance.", "A separate calculation of its harmonic spectrum, by frozen waves, found no imaginary mode at its own wavevectors."]}, "run_times": {"this_property": ["r²SCAN DFPT Γ-point phonons with their ground state (16 atoms, 392 k-points): 16 min on 16 vCPUs (AMD EPYC)."]}}